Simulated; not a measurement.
{"property": "capture of carriers at a defect's level", "host": "monoclinic HfO₂", "formula": "HfO2", "space_group": "P2_1/c", "defect": "Sr on a site of Hf next to an interstitial Cu", "symbol": "Sr_Hf–Cu_i", "level": "(+2/+1)", "series": ["Capture at the levels of Sr_Hf–Cu_i in monoclinic HfO₂", "Capture at the (+2/+1) level of Sr_Hf in monoclinic HfO₂, alone and with a neighbouring defect", "Capture at the (+2/+1) level of Cu_i in monoclinic HfO₂, alone and with a neighbouring defect"], "method": "Every value is calculated by DFT, and not measured, in our plane-wave PAW DFT code. Each is under its method's name: the screened hybrid HSE06; DD-r²SCAN, which is r²SCAN with a share of 1/ε∞ = 0.22 of unscreened exact exchange; the middle-range hybrid HISS; or plain r²SCAN, whose gap is too narrow. The cell has 144 sites, on r²SCAN's lattice, with one mean-value k-point and smooth cutoffs centred on 510 eV (HSE06 and HISS) and 540 eV (DD-r²SCAN and r²SCAN). Each charge's start came from a search of many sites, shapes and spins in r²SCAN and HSE06, on an earlier build. HSE06 relaxed those starts. To find two states that a downhill path joins, one charge's structure is then given the other charge and relaxed. Each method relaxed both states at those spins, and followed each along the line through the minima, with closed shells kept unpolarised. Lower electronic states were searched for at both minima's structures, and not at the other points. The points take a looser SCF tolerance than the default, which moved a test's energy by under 0.2 meV. Where the carrier leaves its orbital on the defect, the difference of the two curves is extended as a straight line. Levels have Kumagai and Oba's correction (Phys. Rev. B 89, 195205), and count from that method's own band edges. The ions beyond the cell are added, as a second vibration that a point charge displaces, to the relaxation energies, Huang–Rhys factors, light, barriers and cross-sections. Cross-sections follow Alkauskas, Yan and Van de Walle (Phys. Rev. B 90, 075202), on each method's anharmonic curves. All take HSE06's electron–phonon coupling with the bands within 26 meV of the edge, uncorrected for the cell's charge, and a point charge's Sommerfeld factor at HSE06's harmonic mean mass. That analysis is by our own code. There is no spin–orbit coupling, dispersion term, vibrational entropy or narrowing of the gap by vibrations.", "lab_check": {"result": "This kind missed most of the marks that were set before it was compared with measurements. Only its levels passed. The figures are HSE06's, mostly for Si, Ge and GaN, and no gate oxide or silicon nitride was checked.", "levels": "Passed in HSE06 and DD-r²SCAN, and missed in the other two. 55 of 57 were found, and missed by 0.13 eV on average (10% of the gap), and by up to 0.67. DD-r²SCAN's missed by 0.13, HISS's by 0.18 and r²SCAN's by 0.28. Differences within a host missed by 0.14 eV, which is 90% of their mean size, though those over 0.2 eV had the right sign in 93% of pairs. The only three in oxides (Ga₂O₃ and ZnO) were all about 0.4 eV too shallow (34 to 71% of their depth). HSE06's gaps of GaN and AlN are 8% too narrow, and the other hybrids' 5 to 16% too wide. Oxides' gaps may be further off.", "relaxation_energies": "Missed. 20 were too large by 0.17 eV on average (53% of the measured mean), as an offset and not a factor, and the other hybrids' were larger still. In GaN about 0.07 eV of that comes from how the measured ones are defined. Changes within a host were good to 28%, and those over 0.1 eV had the right sign in 96% of pairs. Ten phonon energies were 37% too low, largely as they leave out the ions beyond the cell.", "light": "Missed. All 16 energies were too low, by 0.45 eV on average (17%; DD-r²SCAN's missed by 12% and HISS's by 11%) and by up to 1.3 in ZnO, though changes over 0.2 eV within a host all had the right sign. Ten widths in GaN were within 11% on average, but their order was unreliable.", "cross_sections": "Missed badly. 30 of 44 got a value. The 16 that release under three times their relaxation energy were off by a median factor of 10, and by up to 10⁵. The other 14 were off by a median factor of about 6,000, and by up to 10¹⁰ or more, nearly all too low, as were all 7 at attractive centres.", "barriers": "Missed. The cross-sections' own had a value for only 11, which missed by 0.02 eV on average, or as much as their size. Of the 16 classical barriers on the curves, 8 were under 0.1 eV, and the rest were 0.12 to 2.3 eV. So a high barrier or a small cross-section here doesn't show that the real capture is slow."}, "known_error": "A random sample, of 69 levels of 25 defects, was repeated in HSE06 in a cell about twice as large, at one k-point. In gaps over 2 eV the levels moved by 0.3% of the gap on average, the relaxation energies by 1.5% of their mean and the barriers by 5% of theirs. In narrower gaps those were 1.3%, 7% and 27%, the last mostly in a few cases. Cross-sections typically moved under twofold, but at worst by over 10⁵ (in Ge). By the later, fuller set of those repeats, about one in nine distances between the minima, and one in seven Huang–Rhys factors, moved by 10% or more. Searching 26 crossings in all coordinates changed their barriers by about 20% of their mean, and lowered 5 by over 0.1 eV. In a small cell, VASP's HSE06 repeated 172 sums of the two relaxation energies to 0.3% of their mean in the wider gaps, and to 0.5% in the narrower. In one more it ended in another electronic state, and was 55% higher. A barrier that rests on an extended curve is rough. Searching 61 defects again, with three times the random moves, found a lower state at 7 of their 183 stable charges (4%).", "definitions": "Q is the mass-weighted distance along the straight line from the higher charge's minimum (x = 0) to the lower's (x = 1). A charge's relaxation energy is its energy at the other's structure above its own minimum. Its phonon energy is from the cell's curvature along Q about that minimum, and its Huang–Rhys factor counts the phonons in its relaxation. A barrier on the curves is the least classical energy at which the two states meet, with the carrier at its band's edge. Tunnelling or a crossing off the line can make a real activation energy far lower, and a repulsive centre's field adds to it. Marcus's is (released − λ)²/4λ, for the mean relaxation energy λ, where the two are within twofold. A capture is inverted if it releases more than the final charge's relaxation energy. Light's energies are vertical ones, between the level and that band's edge. They're given where they lie in the gap and both charges keep the carrier on the defect, and don't show that it glows. A width is at half height, for a Gaussian. It takes one vibration along the line for all those in the cell, and so is narrower than they would give wherever soft and stiff ones both take part. A cross-section is for direct capture by many phonons alone, into one final structure, and is the coefficient over √(3kT/m), with the density-of-states mass. It leaves out capture through excited or hydrogen-like states, other vibrations, Auger capture and light, so a real one can be far larger. The carrier is taken to be in its band, though many oxides trap holes by themselves. A host's atom between the sites, with an empty site beside it, has sometimes just swung aside by about 1 Å, with its bonds whole. A small v is a vacancy.", "notes_with_values_in_HSE06_unless_they_name_another_method": ["In this host HSE06 traps a hole with no defect, about 0.11 eV from its band's edge. So a defect binds one only by as much as its level is deeper than that.", "Some of these results are doubtful; see the notes after them."], "band_gap_eV": {"HSE06": 5.72, "DD-r²SCAN": 6.58, "HISS": 6.58, "r²SCAN": 4.59}, "level_above_valence_band_eV": {"HSE06": 0.51, "DD-r²SCAN": 0.96, "HISS": 0.95, "r²SCAN": -0.13}, "distance_between_the_minima_u½Å": {"HSE06": 3.79, "DD-r²SCAN": 3.74, "HISS": 3.66, "r²SCAN": 3.64}, "longest_move_of_an_atom_Å": {"HSE06": 0.27, "DD-r²SCAN": 0.28, "HISS": 0.28, "r²SCAN": 0.25}, "part_of_each_relaxation_energy_from_ions_beyond_the_cell_eV": 0.28, "states": [{"charge": 2, "net_spin_μB": 1, "structure_in_HSE06": "One Cu lies between the sites, with 4 O at 1.80 to 1.82 Å and 2 Hf at 2.58 to 2.59 Å. One Sr lies on a 7-fold site of Hf, with 7 O at 2.28 to 2.53 Å. Those two atoms are 3.09 Å apart.", "relaxation_is_a_rough_one_from_an_extended_curve_in": "HSE06, DD-r²SCAN and r²SCAN", "relaxation_energy_eV": {"HSE06": 1.24, "DD-r²SCAN": 1.36, "HISS": 1.43, "r²SCAN": 1.15}, "phonon_energy_meV": {"HSE06": 26, "DD-r²SCAN": 28, "HISS": 29, "r²SCAN": 22}, "Huang_Rhys_factor": {"HSE06": 40.0, "DD-r²SCAN": 43.0, "HISS": 43.0, "r²SCAN": 43.0}}, {"charge": 1, "net_spin_μB": 0, "structure_in_HSE06": "One Cu lies between the sites, with 4 O at 1.80 to 1.82 Å and 2 Hf at 2.58 to 2.59 Å. One Sr lies on a 7-fold site of Hf, with 7 O at 2.26 to 2.49 Å. Those two atoms are 3.09 Å apart.", "relaxation_energy_eV": {"HSE06": 1.66, "DD-r²SCAN": 1.7, "HISS": 1.76, "r²SCAN": 1.34}, "phonon_energy_meV": {"HSE06": 28, "DD-r²SCAN": 28, "HISS": 30, "r²SCAN": 26}, "Huang_Rhys_factor": {"HSE06": 53.0, "DD-r²SCAN": 53.0, "HISS": 53.0, "r²SCAN": 44.0}}], "electron_capture": {"reaction": "Sr_Hf–Cu_i(+2) + e⁻ → Sr_Hf–Cu_i(+1)", "centre": "attractive", "energy_released_eV": {"HSE06": 5.21, "DD-r²SCAN": 5.62, "HISS": 5.63, "r²SCAN": 4.71}, "barrier_rests_on_an_extended_curve_in": "HSE06, DD-r²SCAN, HISS and r²SCAN", "barrier_on_the_curves_eV": {"HSE06": "over 1.4"}, "Marcus's_barrier_eV": {"HSE06": 2.44, "DD-r²SCAN": "over 2.5", "HISS": "over 2.5", "r²SCAN": 2.41}, "emitted_light_eV": {"HSE06": 3.55, "DD-r²SCAN": 3.92, "HISS": 3.86, "r²SCAN": 3.38}, "its_width_at_0_K_eV": {"HSE06": 0.61, "DD-r²SCAN": 0.62, "HISS": 0.64, "r²SCAN": 0.52}, "doubts_on_the_cross_section": "An attractive centre often captures much faster through its hydrogen-like states.", "direct_multiphonon_cross_section_at_300_K_cm²": {"DD-r²SCAN": "under 1e-24", "HISS": "under 1e-24", "r²SCAN": "under 1e-24"}, "in_HSE06": {"coupling_eV_per_u½Å": 0.014, "coupling_taken_at": "Sr_Hf–Cu_i(+2)", "Sommerfeld_factor_at_300_K": 21.0}}, "hole_capture": {"reaction": "Sr_Hf–Cu_i(+1) + h⁺ → Sr_Hf–Cu_i(+2)", "centre": "repulsive", "energy_released_eV": {"HSE06": 0.51, "DD-r²SCAN": 0.96, "HISS": 0.95, "r²SCAN": -0.13}, "barrier_rests_on_an_extended_curve_in": "DD-r²SCAN and r²SCAN", "barrier_on_the_curves_eV": {"DD-r²SCAN": 0.04, "HISS": 0.05}, "Marcus's_barrier_eV": {"HSE06": 0.15, "DD-r²SCAN": 0.05, "HISS": 0.07, "r²SCAN": 0.38}, "absorbed_light_that_frees_the_carrier_eV": {"HSE06": 2.16, "DD-r²SCAN": 2.66, "HISS": 2.71, "r²SCAN": 1.21}, "direct_multiphonon_cross_section_at_300_K_cm²": {"HSE06": 5.9e-20, "DD-r²SCAN": 2.5e-18, "HISS": 1.3e-18, "r²SCAN": 3.8e-24}, "its_range_among_the_hybrids_in_decades": 1.6, "in_HSE06": {"coupling_eV_per_u½Å": 0.012, "coupling_taken_at": "Sr_Hf–Cu_i(+2)", "Sommerfeld_factor_at_300_K": 0.0014, "coefficient_at_300_K_cm³_per_s": 3.9e-13, "cross_section_cm²": {"150 K": 7.4e-22, "450 K": 4.5e-19}, "its_activation_energy_near_300_K_eV": 0.15}}, "agreement_between_methods": {"the_level_lies": {"in the gap's lower half": "HSE06, DD-r²SCAN and HISS", "outside the gap": "r²SCAN"}, "the_lower_barrier_on_the_curves_is": {"the hole's": "DD-r²SCAN, HISS and r²SCAN"}, "the_electron's_capture_is": {"inverted": "HSE06, DD-r²SCAN, HISS and r²SCAN"}, "the_hole's_capture_is": {"not inverted": "HSE06, DD-r²SCAN, HISS and r²SCAN"}, "range_of_λ_among_the_hybrids_as_percent_of_its_mean": 10}, "atoms_in_HSE06": {"orbital_that_takes_the_carrier": "By Löwdin's projections at x = 0.5 and one k-point, which can make like atoms differ, it has 49% on O6 (mostly p) and 31% on O12 (mostly p), and 7% on the half of the atoms that is furthest from the defect.", "bonds_and_near_distances_that_change_most_Å_from_+2_to_+1": ["O6–O12 2.10 → 2.43", "Hf4–O13 2.094 → 2.227", "Hf5–O12 2.199 → 2.088", "O6–Sr1 2.363 → 2.262", "Hf3–O11 2.063 → 2.152", "Hf4–O6 2.038 → 1.950", "Hf4–O12 2.448 → 2.364"], "columns": "atom | place at x = 0, in Å from the defect's middle | move to x = 1, in Å | moments at x = 0 and 1, in μB | Bader charges likewise", "nearest_atoms": ["Cu1 | -0.59 1.31 -0.58 | 0.01 0.01 0.00 | 0.00 0.00 | 1.24 1.23", "Sr1 | 0.59 -1.31 0.58 | 0.09 0.05 -0.01 | 0.03 0.00 | 1.61 1.59", "O1 | -0.20 -0.23 -1.43 | 0.01 0.02 0.01 | 0.00 0.00 | -1.21 -1.20", "O2 | -0.65 0.61 1.09 | 0.01 0.01 0.00 | 0.00 0.00 | -1.20 -1.20", "O3 | -1.04 2.88 0.20 | -0.01 0.01 0.01 | 0.00 0.00 | -1.21 -1.22", "O4 | -0.57 2.09 -2.22 | 0.00 0.01 0.00 | 0.00 0.00 | -1.22 -1.23", "O5 | 1.46 -2.75 2.11 | 0.01 0.00 0.00 | 0.00 0.00 | -1.39 -1.39", "O6 | -1.57 -2.18 0.17 | 0.26 -0.07 -0.02 | 0.54 0.00 | -1.01 -1.34", "O7 | 1.89 -2.81 -0.73 | 0.02 -0.01 -0.02 | 0.00 0.00 | -1.39 -1.39", "O9 | 2.36 0.05 -0.62 | 0.05 0.02 -0.02 | 0.00 0.00 | -1.40 -1.40", "Hf1 | -2.53 1.50 1.11 | 0.00 -0.02 0.01 | 0.00 0.00 | 2.72 2.71", "O10 | 1.73 2.51 -0.70 | 0.00 0.00 0.00 | 0.00 0.00 | -1.41 -1.41", "Hf3 | -1.88 -1.53 -1.78 | -0.01 -0.07 0.13 | 0.00 0.00 | 2.76 2.76", "O11 | -2.48 -0.06 -3.10 | 0.00 -0.02 0.04 | 0.00 0.00 | -1.40 -1.41", "Hf4 | -2.29 -3.87 1.06 | 0.02 0.12 -0.10 | 0.00 0.00 | 2.77 2.76", "O12 | -3.41 -2.62 -0.73 | -0.12 -0.06 -0.01 | 0.37 0.00 | -1.16 -1.40", "O13 | -3.34 -5.30 2.17 | 0.00 0.01 -0.02 | 0.00 0.00 | -1.40 -1.41", "Hf5 | -4.05 -4.20 -2.11 | -0.01 0.03 0.02 | 0.02 0.00 | 2.77 2.77"]}, "curves_in_HSE06": {"columns": "x | Q in u½Å | the cell's energy in eV above its own minimum, of Sr_Hf–Cu_i(+2) | of Sr_Hf–Cu_i(+1). Brackets mark a point that the curve leaves out, as one charge's electrons are changing their state there or before it, and a dash one that wasn't obtained.", "points": ["-1.34 | -5.10 | (1.773) | –", "-1.01 | -3.82 | 1.415 | (4.667)", "-0.68 | -2.58 | 0.617 | (3.572)", "-0.35 | -1.34 | 0.159 | 2.474", "0.00 | 0.00 | 0.000 | 1.372", "0.25 | 0.95 | 0.072 | 0.761", "0.50 | 1.90 | 0.271 | 0.334", "0.75 | 2.85 | 0.561 | 0.082", "1.00 | 3.79 | (0.739) | 0.000", "1.32 | 5.03 | (0.866) | 0.137", "1.68 | 6.38 | (1.306) | 0.598", "2.04 | 7.76 | (2.084) | 1.402", "2.42 | 9.19 | (3.258) | 2.604"]}, "host_crystal": {"primitive_cell_Å": ["5.1136 0.0000 -0.0068", "0.0000 5.1816 0.0000", "-0.8647 0.0000 5.2237"], "supercell_matrix": [[-1, 2, -1], [1, 2, 1], [2, -1, -1]], "nearest_image_Å": 12.4, "means_over_directions_in_r²SCAN": {"optical_permittivity": 4.55, "static_permittivity": 17.6, "mean_longitudinal_optical_phonon_meV": 83}, "masses_of_one_band_and_valley_in_HSE06": {"electron": {"density_of_states": 1.6, "harmonic_mean": 1.3}, "hole": {"density_of_states": 3.1, "harmonic_mean": 2.7}}}, "notes_on_the_results": {"notes_with_values_in_HSE06_unless_they_name_another_method": ["At the other charge's structure Sr_Hf–Cu_i(+1) has a lower electronic state than the one whose values are given: by 0.10 eV in HSE06 (net spin 0 μB), 0.24 eV in DD-r²SCAN (net spin 2 μB) and 0.24 eV in HISS (net spin 2 μB).", "In r²SCAN the level lies outside the gap, so one of the two charges would give up its carrier to a band.", "With no defect, this host traps two holes in HSE06 as an O–O bond, and this level is little deeper than that, if at all. "]}, "run_times": ["HSE06 relaxation and search for lower electronic states in our DFT code, 3 runs (145 atoms): 35 to 47 s each on one H100.", "HSE06 in our DFT code: both charges' relaxations, the points of both curves, and the searches for lower electronic states (145 atoms): 353 s on one H100.", "HSE06 relaxation of the perfect supercell, and band edges in the primitive cell, in our DFT code (144 atoms): 19 s on one H200.", "HSE06 electron–phonon couplings with the band edges in our DFT code (145 atoms): 134 s on one H100.", "DD-r²SCAN in our DFT code: both charges' relaxations, the points of both curves, and the searches for lower electronic states (145 atoms): 401 s on one H100.", "DD-r²SCAN relaxation of the perfect supercell, and band edges in the primitive cell, in our DFT code (144 atoms): 17 s on one H200.", "HISS in our DFT code: both charges' relaxations, the points of both curves, and the searches for lower electronic states (145 atoms): 401 s on one H100.", "HISS relaxation of the perfect supercell, and band edges in the primitive cell, in our DFT code (144 atoms): 49 s on one H200.", "r²SCAN in our DFT code: both charges' relaxations, the points of both curves, and the searches for lower electronic states (145 atoms): 2,101 s on 32 vCPUs (AMD EPYC 9755).", "r²SCAN relaxation of the perfect supercell, and band edges in the primitive cell, in our DFT code (144 atoms): 20 s on 32 vCPUs (AMD EPYC)."]}